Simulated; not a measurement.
{"formula": "LaMoO4F", "space_group": "C2/m", "property": "large polarons", "method": {"name": "r²SCAN, by Fröhlich's model and Feynman's solution of it, from the band masses, the Born charges and the vibrations at Γ", "program": "dft", "known_error": "In our tests on six simple semiconductors and halides, the electrons' coupling lay within 20% of the value that follows from measurements in five (listed by Devreese, arXiv:cond-mat/0004497) and was half of it in CuCl (whose measured phonon we took from memory), and holes, edges of d or f bands and compounds of Pb, Bi or Po weren't tested."}, "notes": ["Masses are in electron masses, at the polar phonons' energy from each band edge, and α is the Fröhlich coupling. The model leaves out short-range forces, which can trap a carrier whatever its α.", "Here k is in the reciprocal vectors of the cell that is given.", "The remaining notes are on the crystal's structure and ground state.", "In a wide-gap oxide of Ti, V, Nb, Ta, Mo or W, the gap in r²SCAN is typically 0 to 15% below the measured edge of absorption, by our tests."], "caution": "Some of these results are doubtful; see the notes after them.", "values": {"electron_frohlich_coupling": 4.64, "electron_polaron_binding_meV": 250, "electron_polaron_mass_m_e": 5.2, "hole_frohlich_coupling": 13.2, "hole_polaron_binding_meV": null, "hole_polaron_mass_m_e": null, "mean_longitudinal_polar_phonon_meV": 50}, "structure": {"cell": {"a": 9.975, "b": 7.667, "c": 7.151, "beta": 107.74}, "sites": [["La", "4i", 0.2054, 0, 0.1101], ["Mo", "4i", 0.3501, 0, 0.7249], ["O", "4i", 0.2674, 0, 0.4719], ["O", "4i", 0.4671, 0, 0.2251], ["O", "8j", 0.2033, 0.3195, 0.157], ["F", "4i", 0.013, 0, 0.8248]], "relaxed_in": "r²SCAN", "starting_structure": "a calculated one from the Alexandria database"}, "ground_state": {"method": "r²SCAN", "program": "dft", "energy_above_hull_meV_per_atom": 29, "magnetic_order": "none"}, "notes_on_the_results": {"notes": ["ε∞ is 3.01 and ε₀ is 8.35, and 1/ε∞ − 1/ε₀, as a mean over directions, is 0.212. The longitudinal polar modes that screen most lie between 21 and 121 meV. One mean stands for them only roughly.", "Electrons, at the zone-boundary point k = (0, 0, 0.5): the conductivity mass is 1.6, and α uses ⟨√m⟩² = 1.6. Summed over the polar modes, α is 4.64, and with a mean phonon of 50 meV the length √(ħ/2mω) is 6.9 Å. The polaron is bound by 250 meV, and its mass is 5.2.", "Holes, at Γ: the conductivity mass is 11, and α uses ⟨√m⟩² = 13. Summed over the polar modes, α is 13.22, and with a mean phonon of 50 meV the length √(ħ/2mω) is 2.4 Å. The polaron is bound by 1070 meV, and its mass is 11000. With the band's anisotropy, the coupling is taken to add to the polaron's mass as α = 15.84 would in a round band. By direction and band, the masses run from about 5.6 to 35 or more, so one mass stands for them only roughly. The polaron's binding and mass count as no value, since so strongly coupled a carrier may well trap itself and hop, which a large polaron's model doesn't describe.", "The remaining notes are on the crystal's structure and ground state.", "Another structure of this formula, one built by analogy with a form of SmMoO₄F, in space group P2_1/c, lies 19 meV per atom below the crystal."]}, "run_times": {"this_property": ["r²SCAN DFPT Γ-point phonons, permittivity and Born charges with their ground state (14 atoms, 45 k-points, further k-points of its own for the field's response): 29 s on 16 vCPUs (AMD EPYC).", "r²SCAN single point with band energies, 2 runs (14 atoms, 45 k-points, bands at 105 k-points): 8 to 12 s each on 16 vCPUs (AMD EPYC).", "Together these used 13 vCPU-minutes."]}}